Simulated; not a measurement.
{"formula": "V2Pd3Pt", "space_group": "Pmm2", "property": "orbital make-up of the electronic states", "method": {"name": "r²SCAN, with Löwdin's projections of the states", "program": "our DFT code", "known_error": "In our tests on 61 crystals, our DFT code and VASP agreed within 0.05 eV on a centre and 1 point on a share nine times in ten, but another choice of orbitals often changes a share by 10 to 60% of itself, and typically moves a centre by 0.1 eV, or by 0.3 for an early metal's d and 0.7 for a metal's p."}, "notes": ["Our DFT code projects the states on free atoms' orbitals, made orthogonal by Löwdin's method, and our own script averages over energy, so counts and shares are approximate.", "A shell's centre is the mean energy of the middle 80% of its filled states, over all its element's atoms, and its marks are the means around their 10% and 90% points. Its count includes its share of the bonds, so a formally empty shell has one too.", "Energies are from the Fermi level, and states are counted down to −12 eV, or −17 for V 3d. A shell may have gaps between its marks, so its centre is a mean and needn't be a level. Weight in a distant band can pull a mark far out, and the centre too.", "Densities of states are of both spins, and are converged to about 5%, except beside narrow peaks and in dips. Those at the Fermi level are averaged over about 0.1 eV, so beside a steep edge they take in its tail.", "The rest of the states lies in shells that aren't named, such as most elements' outer s, or in no orbital, as between the atoms. Most metals' empty p shells aren't projected on, so their neighbours' counts and shares take in part of that weight.", "These states are calculated without spin–orbit coupling, which would split Pt 5d.", "The remaining notes are on the crystal's structure and ground state.", "r²SCAN can give a metal moments that are too large, or that the real one lacks, and can choose the wrong order."], "caution": "The crystal's structure or ground state is in some doubt; see the notes after the results.", "structure": {"cell": {"a": 2.739, "b": 3.812, "c": 8.297}, "sites": [["V", "1a", 0, 0, 0], ["V", "1d", 0.5, 0.5, 0.4977], ["Pd", "1a", 0, 0, 0.3369], ["Pd", "1a", 0, 0, 0.661], ["Pd", "1d", 0.5, 0.5, 0.8314], ["Pt", "1d", 0.5, 0.5, 0.1592]], "relaxed_in": "r²SCAN", "starting_structure": "a calculated one from the Open Quantum Materials Database"}, "values": {"filled_shells": {"V 3d": {"electrons_per_atom": 3.7, "centre_eV": -1.86, "lower_mark_eV": -4.9, "upper_mark_eV": -0.3}, "Pd 4d": {"electrons_per_atom": 9.2, "centre_eV": -3.37, "lower_mark_eV": -5.3, "upper_mark_eV": -1.3}, "Pt 5d": {"electrons_per_atom": 8.9, "centre_eV": -3.76, "lower_mark_eV": -5.7, "upper_mark_eV": -1.3}}, "states_at_the_fermi_level_per_eV_per_atom": 0.59, "mean_states_per_eV_per_atom_in_ranges_from_the_fermi_level": {"−1.5 to 0 eV": 1.09, "−0.3 to 0 eV": 0.62, "0 to 0.3 eV": 0.71, "0 to 1.5 eV": 0.86}, "shares_at_the_fermi_level_percent": {"V 3d": 56, "Pd 4d": 21, "Pt 5d": 7, "the rest": 16}, "states_at_the_fermi_level_per_eV_per_atom_of_its_element": {"V 3d": 1.01, "Pd 4d": 0.25, "Pt 5d": 0.24}}, "ground_state": {"method": "r²SCAN", "program": "our DFT code", "energy_above_hull_meV_per_atom": 11, "magnetic_order": "antiferromagnetic"}, "notes_on_the_results": {"notes": ["Within 1.5 eV of the Fermi level the density of states, per eV and atom and averaged over about 0.1 eV, is highest (1.73) at −1.40 eV. Within 1.5 eV of the Fermi level it is lowest (0.52) at −0.10 eV.", "The remaining notes are on the crystal's structure and ground state.", "In its magnetic order, a distortion strains the crystal by up to 0.2%, which is averaged out in the structure that is given."]}, "run_times": {"this_property": ["Our DFT code, r²SCAN single point with density of states (12 atoms, 320 k-points, 1,800-point k-mesh for the density of states, spin-polarised): 2.9 min on 16 vCPUs (AMD EPYC)."]}}